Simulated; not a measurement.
{"subject": "Diffusion of one Co adatom on Ru(0001) with Ta in a quarter of its top layer", "series": ["Adatoms on Ru(0001) with Ta in a quarter of its top layer, in which the adatom changes", "Co adatoms on Ru(0001), with a solute in a quarter of its top layer, in which the solute changes"], "substrate": "The cell has Ru₆₀Ta₄ and one adatom, in 10.79 × 10.79 Å at 60°, and is 21.9 Å high. It was cut from the hcp crystal (a = 2.697 Å in r²SCAN+rVV10, and r²SCAN+rVV10's c/a of 1.577), with close-packed rows along x, and its lowest 32 atoms are held. The added element's arrangement is a chosen model, p(2×2), and wasn't compared with others, such as mixed, clustered or misfitted ones. The clean slab was relaxed in each semilocal method, also from one random shake, which found nothing lower by over 0.02 eV. No other reconstruction was tried, whatever the real face does.", "method": {"r²SCAN+rVV10": "Plane-wave PAW in the DFT code, with a cutoff of 510 eV (the middle of a smooth one), 3 × 3 k-points centred on Γ, Gaussian smearing of 0.15 eV extrapolated to zero, and a dipole correction. Spin is collinear, with a free moment. Each site and saddle is converged to 0.03 eV/Å on DFT's own forces, and each saddle's DFT curvature along its path is negative or nearly zero, unless a doubt says otherwise. Forces had an SCF tolerance of 1e-6 eV an atom, which is looser than the default. Each energy had the default, and the program's search for lower electronic states.", "PBEsol": "Converged in the same way at its own lattice constant (-0.2%), with a cutoff of 420 eV. Its points began at r²SCAN+rVV10's, and it had no search of its own for other sites or paths.", "RPBE": "Converged in the same way at its own lattice constant (+1.4%), with a cutoff of 420 eV. Its points began at r²SCAN+rVV10's, and it had no search of its own for other sites or paths.", "search": "The learned potential PET-OMat-S v1.0.0, corrected to this case's 13 r²SCAN+rVV10 points, proposed the structures. From 9 unlike places it found 2 sites and traced 1 path between sites, and 5 exchanges with one surface atom, of which DFT followed the lowest if it came within about 0.6 eV of the hops. Every energy here is DFT's, but which sites a saddle joins, and the stability of each point in other directions, rest on that corrected potential. An exchange that DFT didn't follow can still end far below the adatom's lowest site.", "left_out": "The energies have no zero-point or thermal part, and no spin–orbit coupling. The cell is neutral, and the surface has no defects but those named."}, "known_errors": ["No measurement on a strained, capped, alloyed or partly covered metal was compared. Against 87 measured barriers on flat faces, mostly of metals, r²SCAN+rVV10's median error is 26% (0.08 eV), more often too high than too low, which misses our mark of 20%. Between cases that share an adatom or a substrate and differ by over 0.1 eV, it has the right order in 169 of 186 pairs, with a mean error of 47% of the mean difference. The measurements have errors too, and those of different laboratories sometimes differ severalfold. On the 67 that all three have, the median errors are 25% in r²SCAN+rVV10, 26% in PBEsol and 19% in RPBE.", "Against 26 measured adsorption energies of metal atoms, nearly all on metals, r²SCAN+rVV10's median error is 26% (0.53 eV; always guessing the measured median gives 15%), and it binds too strongly in 21. That misses our mark of 10%.", "A harder search from other starts, begun on another potential, was made for 24 random cases of this sort. It changed none of 31 barriers by over 0.03 eV, and 2 more had a value in only one of the searches. Rearranged structures are only met by chance, and it met one over 0.1 eV below the usual search's lowest in 1 of those cases. In one its lowest site was 1.6 eV (20%) higher.", "In 15 random cases on flat metals, two more layers with a finer k-mesh and more vacuum changed barriers by a mean of 0.01 eV (2% of their mean size) and at most 0.03 eV, and adsorption energies by a mean of 0.04 eV (1% or less of their mean size) and at most 0.14 eV. In 1 case the larger cell gave no barrier. In one more the two cells' lowest sites were unlike structures, 2.8 eV apart.", "In 11 random cases on flat metals, a wider cell changed barriers by a mean of 0.01 eV (3% of their mean size) and at most 0.07 eV, and adsorption energies by a mean of 0.04 eV (1% of their mean size) and at most 0.11 eV. In one more the two cells' lowest sites were unlike structures, 1.1 eV apart."], "meanings": "An adsorption energy is from the clean slab and the free atom, and is negative where the atom binds. A barrier for hopping is the highest saddle on the lowest route that was found from the adatom's lowest site to a copy of it, less that site's energy. A structure counts as rearranged, and not as a site, if an atom of the slab has left its place, or if the adatom lies over 2 Å below where it would touch the slab from above (by covalent radii).", "energies_eV": {"barrier for hopping, in the easiest direction": {"r²SCAN+rVV10": 0.554, "PBEsol": 0.591, "RPBE": 0.492}, "adsorption energy": {"r²SCAN+rVV10": -4.398, "PBEsol": -5.088, "RPBE": -3.839}}, "agreement_between_methods": ["The barrier for hopping spans 0.099 eV among these 3 methods, or 18% of their mean size.", "The adsorption energy spans 1.249 eV among these 3 methods, or 28% of their mean size.", "They agree on the sign of each energy that more than one of them gives."], "rates_per_second": {"about": "At 25, 100, 250 and 400 °C, for crossing one copy of that saddle from the site that its barrier counts from, by transition-state theory with no tunnelling or recrossing. Every method takes r²SCAN+rVV10's prefactors, which treat the adatom alone, on a held slab, as a quantum harmonic oscillator. The prefactors haven't been checked against measurements, and an error of 0.1 eV in a barrier changes a rate 49-fold at 25 °C and 5.6-fold at 400 °C.", "hopping, in the easiest direction": {"prefactor": "3.2e12, 3.2e12, 3.2e12, 3.2e12 (from vibrations of 3.2, 3.3 and 6.1 THz at the site, and 3.3 and 6.0 THz across the saddle)", "r²SCAN+rVV10": "1.4e3, 1.1e5, 1.5e7, 2.3e8", "PBEsol": "3.3e2, 3.4e4, 6.5e6, 1.2e8", "RPBE": "1.6e4, 7.3e5, 5.8e7, 6.6e8", "fastest_over_slowest": "47, 22, 9, 5.5"}}, "routes_in_r²SCAN+rVV10": {"barrier for hopping, in the easiest direction": "Routes of this height span the whole plane. On the corrected potential one of them has 2 moves, of 3.1 and 3.1 Å, and advances by (2.7, -4.7) Å."}, "sites_and_saddles_in_r²SCAN+rVV10": {"lowest site": {"place": "an hcp hollow (above an atom of the second layer)", "nearest_neighbours_A": "3 Ru at 2.42", "height_over_the_clean_slab's_outermost_atom_A": 1.72, "most_displaced_atom_of_the_slab": "Ru, by 0.06 Å", "adatom's_Bader_charge_e": 0.19, "adatom's_Hirshfeld_moment_muB": 2.31, "cell's_moment_muB": 4.05, "change_in_the_work_function_eV": -0.39, "atoms_around_the_adatom_A": "Co 0.00 0.00 0.00; Ru 1.39 -0.80 -1.81; Ru 0.00 1.61 -1.81; Ru -1.39 -0.80 -1.81; Ta 2.69 1.55 -1.70; Ta 0.00 -3.10 -1.70; Ta -2.69 1.55 -1.70; Ru 0.00 0.00 -3.88"}, "saddle of the hop": {"energy_over_the_lowest_site_eV": 0.554, "place": "0.3 Å from a bridge", "nearest_neighbours_A": "1 Ru at 2.31, 1 Ta at 2.56", "height_over_the_clean_slab's_outermost_atom_A": 1.9, "most_displaced_atom_of_the_slab": "Ru, by 0.07 Å", "adatom's_Bader_charge_e": 0.06, "adatom's_Hirshfeld_moment_muB": 2.09, "cell's_moment_muB": 3.54, "change_in_the_work_function_eV": -0.46, "adatom's_rough_share_of_the_motion_along_the_path": 0.98, "atoms_around_the_adatom_A": "Co 0.00 0.00 0.00; Ru 0.63 0.88 -2.05; Ta -0.77 -1.54 -1.89; Ru -2.06 0.83 -1.94; Ru 1.93 -1.49 -1.96; Ru -0.75 3.17 -2.00; Ru 3.32 0.85 -2.00; Ta 1.95 3.17 -1.89"}, "other site 1": {"energy_over_the_lowest_site_eV": 0.119, "place": "an fcc hollow (above no atom of the second layer)", "nearest_neighbours_A": "3 Ru at 2.46", "height_over_the_clean_slab's_outermost_atom_A": 1.79, "most_displaced_atom_of_the_slab": "Ru, by 0.05 Å", "adatom's_Bader_charge_e": 0.2, "adatom's_Hirshfeld_moment_muB": 2.3, "cell's_moment_muB": 4.56, "change_in_the_work_function_eV": -0.41, "atoms_around_the_adatom_A": "Co 0.00 0.00 0.00; Ru 1.39 0.80 -1.87; Ru -1.39 0.80 -1.87; Ru 0.00 -1.60 -1.87; Ta 0.00 3.09 -1.77; Ta 2.68 -1.55 -1.77; Ta -2.68 -1.55 -1.77"}}, "clean_surface": {"work_function_eV": {"r²SCAN+rVV10": 5.1, "PBEsol": 5.06, "RPBE": 4.75}, "top_layer's_d_band_centre_from_the_Fermi_level_eV": {"r²SCAN+rVV10": {"Ru": -1.41, "Ta": 0.66}}}, "free_atom": {"moment_muB": {"r²SCAN+rVV10": 3.0, "PBEsol": 3.0, "RPBE": 3.0}}, "run_times": ["r²SCAN+rVV10 relaxation of a bulk metal in the DFT code (2 atoms): 12 s on 8 vCPUs (AMD EPYC).", "r²SCAN+rVV10 relaxation of a clean slab (64 atoms): 1,014 s on 16 vCPUs (AMD EPYC).", "search for sites and paths on the learned potential PET-OMat-S v1.0.0 (65 atoms): 143 s on 8 vCPUs (AMD EPYC).", "r²SCAN+rVV10 single points that steer the search in the DFT code, 3 runs (65 atoms): 442 to 700 s each on 16 vCPUs (AMD EPYC, Intel Xeon, Intel Xeon 6975P-C).", "search for sites and paths on the learned potential PET-OMat-S v1.0.0, corrected to the DFT points so far, 2 runs (65 atoms): 101 to 244 s each on 8 vCPUs (AMD EPYC).", "r²SCAN+rVV10 points that settle a minimum, and its search for lower states, in the DFT code, 2 runs (65 atoms): 1,151 to 1,207 s each on 16 vCPUs (AMD EPYC 9755, Intel Xeon).", "r²SCAN+rVV10 points that settle a saddle, and its search for lower states, in the DFT code (65 atoms): 1,943 s on 16 vCPUs (Intel Xeon 6975P-C).", "r²SCAN+rVV10 single point of a clean slab, with the search for lower states, in the DFT code (64 atoms): 2,407 s on 16 vCPUs (Intel Xeon).", "r²SCAN+rVV10 states of a free atom in the DFT code (1 atoms): 152 s on 8 vCPUs (AMD EPYC).", "r²SCAN+rVV10 single points for the adatom's vibrations in the DFT code, 2 runs (65 atoms): 1,073 to 1,131 s each on 16 vCPUs (AMD EPYC).", "PBEsol relaxation of a bulk metal in the DFT code (2 atoms): 8 s on 8 vCPUs (AMD EPYC).", "PBEsol relaxation of a clean slab, 2 runs (64 atoms): 28 to 342 s each on 16 vCPUs (AMD EPYC, Intel Xeon).", "PBEsol single point of a clean slab, with the search for lower states, in the DFT code (64 atoms): 328 s on 16 vCPUs (AMD EPYC).", "PBEsol states of a free atom in the DFT code (1 atoms): 26 s on 8 vCPUs (AMD EPYC).", "PBEsol points that settle a minimum, and its search for lower states, in the DFT code, 2 runs (65 atoms): 336 to 453 s each on 16 vCPUs (AMD EPYC, Intel Xeon).", "PBEsol points that settle a saddle, and its search for lower states, in the DFT code (65 atoms): 497 s on 16 vCPUs (AMD EPYC).", "RPBE relaxation of a bulk metal in the DFT code (2 atoms): 8 s on 8 vCPUs (AMD EPYC).", "RPBE relaxation of a clean slab, 2 runs (64 atoms): 29 to 352 s each on 16 vCPUs (AMD EPYC).", "RPBE single point of a clean slab, with the search for lower states, in the DFT code (64 atoms): 360 s on 16 vCPUs (AMD EPYC).", "RPBE states of a free atom in the DFT code (1 atoms): 30 s on 8 vCPUs (AMD EPYC).", "RPBE points that settle a minimum, and its search for lower states, in the DFT code, 2 runs (65 atoms): 323 to 2,438 s each on 16 vCPUs (AMD EPYC, Intel Xeon).", "RPBE points that settle a saddle, and its search for lower states, in the DFT code (65 atoms): 486 s on 16 vCPUs (AMD EPYC)."]}